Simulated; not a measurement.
{"formula": "IrB3", "space_group": "P6_3/mmc", "property": "orbital make-up of the electronic states", "method": {"name": "r²SCAN, with Löwdin's projections of the states", "program": "our DFT code", "known_error": "In our tests on 61 crystals, our DFT code and VASP agreed within 0.05 eV on a centre and 1 point on a share nine times in ten, but another choice of orbitals often changes a share by 10 to 60% of itself, and typically moves a centre by 0.1 eV, or by 0.3 for an early metal's d and 0.7 for a metal's p."}, "notes": ["Our DFT code projects the states on free atoms' orbitals, made orthogonal by Löwdin's method, and our own script averages over energy, so counts and shares are approximate.", "A shell's centre is the mean energy of the middle 80% of its filled states, over all its element's atoms, and its marks are the means around their 10% and 90% points. Its count includes its share of the bonds, so a formally empty shell has one too.", "Energies are from the Fermi level, and states are counted down to −12 eV, or −17 for B 2p. A shell may have gaps between its marks, so its centre is a mean and needn't be a level. Weight in a distant band can pull a mark far out, and the centre too.", "Densities of states are of both spins, and are converged to about 5%, except beside narrow peaks and in dips. Those at the Fermi level are averaged over about 0.1 eV, so beside a steep edge they take in its tail.", "The rest of the states lies in shells that aren't named, such as most elements' outer s, or in no orbital, as between the atoms. Most metals' empty p shells aren't projected on, so their neighbours' counts and shares take in part of that weight.", "These states are calculated without spin–orbit coupling, which would split Ir 5d."], "values": {"filled_shells": {"Ir 5d": {"electrons_per_atom": 7.7, "centre_eV": -4.34, "lower_mark_eV": -7.7, "upper_mark_eV": -0.7}, "B 2p": {"electrons_per_atom": 2.4, "centre_eV": -6.56, "lower_mark_eV": -12.1, "upper_mark_eV": -2.1}}, "states_at_the_fermi_level_per_eV_per_atom": 0.41, "mean_states_per_eV_per_atom_in_ranges_from_the_fermi_level": {"−1.5 to 0 eV": 0.34, "−0.3 to 0 eV": 0.41, "0 to 0.3 eV": 0.37, "0 to 1.5 eV": 0.27}, "shares_at_the_fermi_level_percent": {"Ir 5d": 60, "B 2p": 32, "the rest": 8}, "states_at_the_fermi_level_per_eV_per_atom_of_its_element": {"Ir 5d": 1.0, "B 2p": 0.18}}, "structure": {"cell": {"a": 2.93, "c": 9.179}, "sites": [["Ir", "2a", 0, 0, 0], ["B", "2b", 0, 0, 0.25], ["B", "4f", "1/3", "2/3", 0.1636]], "relaxed_in": "r²SCAN", "starting_structure": "a calculated one from the Open Quantum Materials Database"}, "ground_state": {"method": "r²SCAN", "program": "our DFT code", "energy_above_hull_meV_per_atom": 110, "magnetic_order": "none"}, "notes_on_the_results": {"notes": ["Within 1.5 eV of the Fermi level the density of states, per eV and atom and averaged over about 0.1 eV, is highest (0.47) at −0.45 eV. It stays above half of that from −1.28 to +0.72 eV. Within 1.5 eV of the Fermi level it is lowest (0.18) at +0.90 eV."]}, "run_times": {"this_property": ["Our DFT code, r²SCAN single point with density of states (8 atoms, 784 k-points, 4,732-point k-mesh for the density of states): 14 s on 4 vCPUs (AMD EPYC)."]}}